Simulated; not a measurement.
{"formula": "FeCuZn6", "space_group": "P4/mmm", "property": "magnetocrystalline anisotropy and orbital moments", "method": {"name": "r²SCAN with spin–orbit coupling, in the projected form, by second variation, summed by tetrahedra", "program": "dft", "known_error": "On 20 ferromagnetic metals in our tests, given their measured structures and orders, it had the measured easy direction for 16 and the anisotropy constant within a factor of two for 10, but another order can reverse its sign. r²SCAN has no unique form for spins that can tilt. On 60 random magnets with small cells, in the DFT code but with smearing, older PAW data and coarser k-meshes, the spin–orbit part in its multicollinear form, which we trust less, differed from the projected form's by a median of 21%, and had the other sign for 6. In the projected form, second variation came within 10% of self-consistent runs for 56 of the 58 of those that had both."}, "notes": ["The anisotropy is for 0 K, and includes the dipolar energy. We haven't tested the orbital moments against measurements.", "An element's sites are numbered as they come in the structure.", "The remaining notes are on the crystal's structure and ground state.", "r²SCAN puts the magnetic metals Cr, Fe and Co too low in energy beside many of their compounds, so one that has been made can seem unstable, most of all where that element is among its competing phases.", "r²SCAN can give a metal moments that are too large, or that the real one lacks, and can choose the wrong order."], "structure": {"cell": {"a": 3.752, "c": 7.461}, "sites": [["Fe", "1a", 0, 0, 0], ["Cu", "1b", 0, 0, 0.5], ["Zn", "1c", 0.5, 0.5, 0], ["Zn", "1d", 0.5, 0.5, 0.5], ["Zn", "4i", 0, 0.5, 0.2506]], "relaxed_in": "r²SCAN", "starting_structure": "a calculated one from the Alexandria database"}, "values": {"anisotropy_constant_MJ_per_m3": 0.021, "anisotropy_energy_meV_per_magnetic_atom": 0.014, "easy_axis": "c", "direction_is_clear_of_the_k_point_error": false, "orbital_moments_μB": {"spins along c": {"Fe": 0.062}, "spins along a": {"Fe": 0.059}}}, "ground_state": {"method": "r²SCAN", "program": "dft", "energy_above_hull_meV_per_atom": 32, "magnetic_order": "antiferromagnetic"}, "notes_on_the_results": {"notes": ["In the calculated order, spins are parallel out to 5.31 Å, and opposed in all of the Fe–Fe pairs at 7.46 Å and in none at 7.50 Å. The real crystal's pattern can be another.", "Spin–orbit coupling is added to the collinear state by second variation. In r²SCAN the spin moments within atomic spheres are Fe ±2.57, Zn1 ±0.05 μB.", "The easy axis comes out as c. Spins at right angles to it, along a, cost 0.0140 meV per magnetic atom more, so K = 0.0214 MJ/m³, to within about 0.0149 from the k-points and how they are summed. K is too near its error, so which direction is easier isn't settled.", "In meV per magnetic atom, the energy along a less that along c is made of +0.048 from spin–orbit coupling in second variation with smearing, +0.003 from removing the smearing and −0.037 from the dipolar fields between the atoms (without a sample's shape). Half the change in each element's spin–orbit energy is Fe +0.055, Cu +0.009, Zn −0.017. That splits what two elements cause together equally between them, and would add up to the first part if second order were exact.", "Orbital moments are means over a site's atoms, projected on orthogonalised (Löwdin) atomic orbitals, in second variation, and positive where parallel to the atom's spin.", "The dipolar part is summed over the spin density of the run without spin–orbit coupling. It leaves out each atom's field on itself, taking an atom to be all the points that lie nearest to it.", "In its projected form, r²SCAN sees the spin density only along the direction that is being tested, so a tilt of the spins away from that direction has no exchange field.", "The finest k-mesh has 1,600 points. The directions' energies are summed on it by tetrahedra, which have no smearing but converge more slowly with the k-mesh. The density, the spin and orbital moments and the elements' shares have a Gaussian smearing of 0.1 eV. The PAW data and the cutoff, of 561 eV, are the defaults of the DFT code."]}, "run_times": {"this_property": ["r²SCAN single point (16 atoms, 200 k-points, spin-polarised): 60 s on 4 vCPUs (Intel Xeon).", "NumPy and SciPy, dipolar sum over the spin density: 15 s on 4 vCPUs (Intel Xeon).", "r²SCAN single point with force-theorem magnetic anisotropy, continued from the converged state (16 atoms, 200 k-points, 1,600-point k-mesh for the non-self-consistent bands, spin-polarised): 10 min on 4 vCPUs (Intel Xeon).", "Together these used 47 vCPU-minutes."]}}